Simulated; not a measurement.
{"step": "Ti(CH2)(CH3)Cp2* → Ti(CH3)Cp2* + CH2*", "abbreviations": {"Cp": "cyclopentadienyl, C5H5"}, "face": "C54-TiSi₂(131)", "about": "Part of a network of reactions for the thermal atomic layer deposition of TiSi2 on itself. The slab was cut from the crystal at rev-vdW-DF2's lattice (a = 4.805, b = 8.267, c = 8.541 Å), and is 7.5 Å thick, with its lowest 50% of atoms held and Si and Ti outermost. In rev-vdW-DF2 its surface energy is 10% above that of the lowest face that was tried, (111), at chemical potentials midway between those of the film's equilibria with its two neighbouring solids. In rev-vdW-DF2's tests of this slab with Cl, CO and an adatom, a finer k-mesh than the energies' moved an energy of adsorption by up to 0.01 eV (0.8%), a wider cell (where the site was the same) by 0.008 eV (0.5%), and more held layers by 0.01 eV (0.7%), where the percentages are of those energies' mean size. By rev-vdW-DF2's static energies this ending would take up more Si even at the film's Si-poor limit, so a lone fragment here binds to a face that would probably be partly covered. The film is taken to be this form of the crystal, though it may grow in another, or be amorphous.", "method": "Plane-wave PAW DFT in our DFT code. rev-vdW-DF2 made the structures and vibrations, from starts that learned potentials proposed, and r²SCAN+rVV10, optB88-vdW and RPBE are single points on those structures. optB88-vdW is close kin to rev-vdW-DF2, so their agreement shows little, and RPBE has no dispersion, so it binds large fragments too weakly. A star marks what is adsorbed. Each fragment is alone in its cell on a clean face, where a film that grows is crowded and rough. Energies are electronic, with no zero-point energy unless they say so. The slab is Ti40Si80, with its lowest 60 atoms held, in a cell of 1.84 nm² by 25 Å, with a dipole correction. Its k-mesh is 2×2 shifted for structures and 3×3 for energies, which are extrapolated from a Gaussian smearing of 0.2 eV. Each energy had a search for lower electronic states. rev-vdW-DF2's also tested for a magnet, and the other methods have spin only where it found one. Wavenumbers are with the slab held still, so by the reduced mass the stretch of a bond to one of its atoms is too low, by up to about half where that atom is much the lighter. Reactants and products are each at their lowest found, and apart, from runs that aren't among those timed here. Atoms count as bonded within 1.22 times the sum of their covalent radii plus 0.1 Å, and hollows of different stacking aren't told apart.", "search": "The learned potential PET-MAD began 36 scans and 80 guesses with the bonds half made, and refined the lowest, which it also tried at 24 other places. Another learned potential climbed from 32 copies of the lowest tops. A second search began from a low pose of Ti(CH2)(CH3)Cp2* that DFT had relaxed. DFT tried 2 of the lowest paths, and a lower one may exist. Moves between sites and conformers are taken to be faster than the step. One calculator jumped between all these structures, which is the likely cause of any warning on its trajectory's energy.", "known_errors": ["Against 15 barriers of small molecules on Ru, Rh, Ir and NiAl, derived from measurements (three are those of functionals that match molecular beams, one of them RPBE), the mean absolute error was 0.41 eV (46% of the mean size) in rev-vdW-DF2, 0.50 (55%) in r²SCAN+rVV10, 0.35 (39%) in optB88-vdW and 0.16 (18%) in RPBE. On average rev-vdW-DF2 put the 7 from the gas 0.56 eV (77%) too low, the 5 splittings on the surface 0.29 eV (31%) too low and the 3 recombinations 0.28 eV (22%) too high. In rev-vdW-DF2, 29 differences between them of over 0.2 eV (0.87 on average) were 58% off, and 86% had the right sign. So rev-vdW-DF2 missed our pass mark (0.2 eV and 25%, with differences under 50% off and 85% right in sign). RPBE met it. Trends between faces are barely tested. No measured case had a halogen, a precursor or a large ligand, or was on Mo or a silicide.", "In all 26 whole reactions that were checked against tabulated enthalpies (of metal halides, carbonyls and RuO₄), all four methods put the way from the gaseous precursor to the film too far uphill, by a mean 1.6 to 1.9 eV a molecule (47% to 57% of the mean size). Their spread doesn't show this error, and how it's shared among the steps is unknown.", "A random 162 steps were searched again on PET-MAD alone, about three times as hard and from another seed. In rev-vdW-DF2 its top was over 0.1 eV lower (about 14% of a typical barrier) in 24, and that much higher in 11. Only 10 of the lower ones were converged saddles that lead to the products, and those were at most 0.5 eV lower.", "As a test of the program alone, VASP made r²SCAN+rVV10 single points on the same structures for 1099 steps of smaller fragments without spin. Its barriers differed from our DFT code's by a mean 0.004 eV (0.6% of their mean size), and by at most 0.03."], "outcome": "The top is a saddle that was converged on DFT's forces, with a negative curvature along its mode. DFT relaxations from its two sides gave the structures before and after it. Those could stop at 0.05 eV/Å, so either may be a shelf and no true minimum.", "reaction_energy_eV": {"rev-vdW-DF2": -1.09, "r²SCAN+rVV10": -1.15, "optB88-vdW": -1.14, "RPBE": -1.41, "range": "0.32 eV, 27% of their mean size (0.06 eV without RPBE)", "signs": "agree"}, "in_rev-vdW-DF2": {"apart": {"Ti(CH2)(CH3)Cp2*": "Ti to 2 Si and 3 Ti; C to 1 Si and 2 Ti; H to 1 Ti; C to 1 Ti (×6); C to 1 Si (×2)", "Ti(CH3)Cp2*": "Ti to 3 Si and 1 Ti; C to 1 Ti (×6); H to 1 Ti", "CH2*": "C to 1 Si and 2 Ti; H to 1 Ti"}, "along_the_path": {"before": {"eV_against_the_top_on_the_structures_mesh": -0.86, "parting_Ti1–C2_Å": 2.3, "bonded": "Ti to 2 Si and 3 Ti; C to 1 Si and 2 Ti; C to 1 Ti (×6); C to 1 Si (×2)"}, "top": {"eV_against_the_top_on_the_structures_mesh": 0.0, "parting_Ti1–C2_Å": 2.96, "bonded": "Ti to 2 Si and 3 Ti; C to 1 Si and 1 Ti; C to 1 Ti (×6); C to 1 Si (×2)"}, "after": {"eV_against_the_top_on_the_structures_mesh": -0.13, "parting_Ti1–C2_Å": 3.65, "bonded": "Ti to 2 Si and 3 Ti; C to 1 Si and 1 Ti; C to 1 Ti (×7); H to 1 Ti; C to 1 Si"}}, "at_the_top": {"bonds_to_the_slab_Å": {"Ti1–Si(s)": [2.53, 2.54], "Ti1–Ti(s)": [2.81, 2.9, 3.39], "C2–Si(s)": [1.84], "C2–Ti(s)": [2.29], "C5–Ti(s)": [2.38], "C9–Si(s)": [2.36], "C11–Si(s)": [1.92], "C19–Ti(s)": [2.38], "C21–Ti(s)": [2.46], "C23–Ti(s)": [2.44], "C25–Ti(s)": [2.39], "C27–Ti(s)": [2.32]}, "own_bonds_Å": {"Ti1–C5": 2.29, "Ti1–C9": 2.61, "C9–C11": 1.52, "Ti1–C13": 2.38, "C11–C13": 1.53, "Ti1–C15": 2.28, "C13–C15": 1.46, "Ti1–C17": 2.38, "C9–C17": 1.46, "C15–C17": 1.4, "C19–C21": 1.42, "C21–C23": 1.43, "C23–C25": 1.41, "Ti1–C27": 2.54, "C19–C27": 1.43, "C25–C27": 1.44, "Ti1–H28": 2.08}, "bader_charge_e": -2.27, "bader_charges_e": {"Ti1": 1.34, "C2": -1.1, "C5": -0.5, "C9": -0.26, "C11": -0.58, "C13": -0.32, "C15": -0.18, "C17": -0.15, "C19": -0.14, "C21": -0.14, "C23": -0.12, "C25": -0.14, "C27": -0.27}, "work_function_eV": {"clean": 4.37, "with_it": 3.85}, "d_band_centre_of_the_bonded_atoms_when_clean_eV": 1.05, "largest_move_of_a_slab_atom_Å": 0.46, "wavenumbers_cm-1": "128i 94 102 124 157 169 175 199 211 221 230 253 260 279 284 292 297 309 338 371 383 491 561 576 578 582 585 616 634 705 725 734 746 750 765 783 796 810 824 829 876 881 906 921 931 958 968 1006 1013 1017 1040 1049 1067 1111 1118 1142 1197 1209 1214 1247 1308 1322 1323 1334 1366 1400 1403 1413 1415 2761 2784 2895 2901 2903 2993 3023 3027 3096 3113 3117 3130 3136 3145 3175"}}, "notes": ["Whatever has over nine atoms other than H is in a wider cell than the rest. Each energy is taken against its own cell's clean slab."], "doubts": ["Some of these results are doubtful; see the notes after them."], "notes_on_the_results": {"doubts": ["Ti(CH2)(CH3)Cp2* has a ring that lies on the slab, and holds its Ti by only one carbon, so it's well on the way to splitting.", "Ti(CH3)Cp2* has a ring that lies on the slab, and holds its Ti by only one carbon, so it's well on the way to splitting."]}, "run_times": ["a search for a fragment's poses with the learned potential PET-MAD (148 atoms): 1,812 s on 16 vCPUs (Intel Xeon).", "a search for a step's saddles with the learned potential PET-MAD, 2 runs (148 atoms): 3,573 to 4,984 s each on 16 vCPUs (Intel Xeon).", "rev-vdW-DF2 search for a saddle and its ends in our DFT code, with the learned potential PET-MAD choosing the steps, 2 runs (148 atoms): 5,586 to 20,538 s each on 16 vCPUs (AMD EPYC, Intel Xeon).", "rev-vdW-DF2 relaxation of a slab in our DFT code (120 atoms): 102 s on 16 vCPUs (AMD EPYC).", "rev-vdW-DF2 single point on a slab in our DFT code, with a search for lower electronic states, 3 runs (120 to 148 atoms): 82 to 986 s each on 16 vCPUs (AMD EPYC, Intel Xeon).", "r²SCAN+rVV10 single point on a slab in our DFT code, with a search for lower electronic states, 2 runs (120 to 148 atoms): 370 to 395 s each on 16 vCPUs (AMD EPYC, Intel Xeon).", "optB88-vdW single point on a slab in our DFT code, with a search for lower electronic states, 2 runs (120 to 148 atoms): 110 to 191 s each on 16 vCPUs (AMD EPYC, Intel Xeon).", "RPBE single point on a slab in our DFT code, with a search for lower electronic states, 2 runs (120 to 148 atoms): 67 to 167 s each on 16 vCPUs (AMD EPYC, Intel Xeon).", "searches for saddles and their ends with a learned potential, and not DFT (148 atoms): 33 s on one shared H100.", "rev-vdW-DF2 force constants of an adsorbate by finite differences in our DFT code, 5 runs (148 atoms): 717 to 1,569 s each on 16 vCPUs (AMD EPYC, Intel Xeon)."]}